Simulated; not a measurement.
{"formula": "BaCu2Zn9", "space_group": "I4_1/amd", "property": "electric field gradients and quadrupole couplings", "method": {"name": "r²SCAN", "program": "dft", "known_error": "In our tests on 74 crystals, 83 quadrupole couplings of various elements lay typically 10% from the measured ones, and within 25% four times in five, though small ones can be far off."}, "notes": ["The gradients are for atoms at rest. Vzz is the tensor's principal value of largest size. A coupling is the size of eQVzz/h, for the isotope's tabulated quadrupole moment Q (Stone, IAEA, INDC(NDS)-0833, 2021). A site's number counts its element's sites in the structure's order."], "caution": "Some of these results are doubtful; see the notes after them.", "structure": {"origin_choice": 2, "cell": {"a": 10.604, "c": 6.854}, "sites": [["Ba", "4a", 0, 0.75, 0.125], ["Cu", "8d", 0, 0, 0.5], ["Zn", "4b", 0, 0.25, 0.375], ["Zn", "32i", 0.1244, 0.0441, 0.1949]], "relaxed_in": "r²SCAN", "starting_structure": "a calculated one from the Alexandria database"}, "values": {"sites": {"Ba": {"Vzz_1e21_V_per_m2": -0.59, "asymmetry": 0.0, "isotope": "137Ba", "quadrupole_coupling_size_MHz": 3.34, "highest_NQR_line_MHz": 1.67}, "Cu": {"Vzz_1e21_V_per_m2": 2.39, "asymmetry": 0.46, "Vzz_axis": "towards a neighbouring Zn", "isotope": "63Cu", "quadrupole_coupling_size_MHz": 12.7, "highest_NQR_line_MHz": 6.57}, "Zn1": {"Vzz_1e21_V_per_m2": 2.1, "asymmetry": 0.0, "isotope": "67Zn", "quadrupole_coupling_size_MHz": 6.2, "highest_NQR_line_MHz": 1.86}, "Zn2": {"Vzz_1e21_V_per_m2": -3.41, "asymmetry": 0.43, "isotope": "67Zn", "quadrupole_coupling_size_MHz": 10.1, "highest_NQR_line_MHz": 2.92}}}, "ground_state": {"method": "r²SCAN", "program": "dft", "energy_above_hull_meV_per_atom": 10, "magnetic_order": "none"}, "notes_on_the_results": {"notes": ["By Löwdin's projections, Cu's d orbitals hold 9.81 electrons, and dxy + dx²−y² − (dxz + dyz)/2 − dz² is −0.02, with z along the axis of Vzz. These counts move charge from anions to cations, so they compare only between sites with like neighbours, and to about 0.03 electron. A positive imbalance makes Vzz more positive, but uneven p orbitals, which aren't counted, often outweigh it.", "At Ba, Zn1 and Zn2, a coarser mesh of k-points may change the gradient by up to a quarter, or by 0.04 × 10²¹ V/m² where it is small."]}, "run_times": {"this_property": ["r²SCAN single point with electric field gradients, 2 runs (24 atoms): 18 s (256 k-points) and 51 s (500 k-points) on 16 vCPUs.", "r²SCAN single point (24 atoms, 256 k-points): 56 s on 16 vCPUs (Intel Xeon).", "Together these used 33 vCPU-minutes."]}}